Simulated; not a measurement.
{"material": "amorphous SiO₂/largely crystalline HfO₂ with an oxide layer of 75% Ga and 25% Te", "family": "dipole layers between amorphous silica and largely crystalline hafnia", "design": {"dopant": "Te", "codopant": "Ga", "share": 75}, "added_cations_1e14_per_cm2": {"Ga": 5.44, "Te": 1.81}, "method": "Learned potentials made this structure. NEP89 quenched the two films, and PET-MAD relaxed them, and then, with every mass set to 25 u, melted the middle of the stack at 5000 K, held it at 3200 K for 4.5 ps, cooled it to 1400 K in 9 ps and then to 100 K, and relaxed it. r²SCAN at 500 eV (PAW, Γ point, dipole correction) then relaxed it for up to 12 steps, towards 0.12 eV/Å. Atoms tagged 0 stayed where the potentials put them, and those tagged 2 moved as one body. The undoped stacks' and crystalline oxides' values were calculated beforehand in the DFT code, with the same PAW files. A threshold shift is the vacuum step of a blank, which is the same stack with a layer of HfO₂, less this stack's.", "check_against_measurements": "This method missed its check: for six elements, differences between mean shifts were 0.32 V off, where 0.25 was allowed and predicting no change gives 0.44. That supports a large change's direction, and not its size. The other quantities are unchecked. No measured shift was compared for Ga. No measured shift was compared for Te.", "limits": "There is no silicon channel, gate metal or fixed charge, and the layer was put at the interface by hand. The potentials have no explicit long-range electrostatics. PET-MAD's energies favour large dipoles more than r²SCAN's do, so it probably exaggerates differences between layers. The slab's free faces can set its gap. The melt's height is fixed by an assumed volume for each oxide, which the added thickness mostly repeats.", "note": "This is one small glass. Its step scatters from glass to glass by 0.6 to 1.2 V, depending on the layer, so only the mean of many is a prediction. A state's shares are as the DFT code divides it among the atoms, and another division would give other shares.", "zero_of_the_shifts": "The blank only adds HfO₂ to HfO₂, which should shift nothing, yet its vacuum step lies 0.26 ± 0.05 V from that of the stack with no layer, for an unknown cause. So the zero of these shifts is unsure by about that much, and those from the blank were mostly more negative than the measured ones. This layer's mean shift is negative from the blank and positive from the stack with no layer, so the calculation doesn't show which way it moves a threshold.", "threshold_shift_of_all_cells_V": {"mean": -0.071, "standard_error": 0.067, "cells": 128, "mean_from_the_stack_with_no_layer": 0.193}, "r2SCAN": {"vacuum_step_hafnia_less_silica_eV": -1.434, "slab_gap_eV": 3.502, "highest_filled_state_shares": {"O": 0.95, "Si": 0.0, "Hf": 0.02, "Ga": 0.02, "Te": 0.0}, "lowest_empty_state_shares": {"O": 0.41, "Si": 0.0, "Hf": 0.08, "Ga": 0.01, "Te": 0.49}, "threshold_shift_V": -0.493, "largest_force_left_eV_per_angstrom": 0.07, "dopants": {"Ga": {"effective_coordination_number": 3.99, "oxygen_bond_angstrom": 1.858, "share_of_its_oxygens_on_Si": 0.32, "share_of_its_oxygens_on_Hf": 0.53}, "Te": {"effective_coordination_number": 2.83, "oxygen_bond_angstrom": 1.893, "share_of_its_oxygens_on_Si": 0.0, "share_of_its_oxygens_on_Hf": 0.5}}, "Si_O_Si_bridges": 45, "oxygens_on_one_Si": 6, "O_O_bonds": 0}, "structure_from_the_learned_potentials": {"cell_angstrom": [10.5, 10.5, 29.0], "elements": "O O O O Si O O Si Si Si O O Si O O O O Si Si O O O O O Si Si O Si O O O O O Si Si Si O Si Si Si Si O O O O O O Si O O O O O O O O O O Si Si Si O O Si O O Si O O O Si O O O O O Hf O O Hf O O O O Hf O O O O O O O Hf O Hf O Hf O O Hf O O Hf Hf Hf Hf O Hf Hf O O Hf O O Hf O O O O O O Hf Hf O Hf O O O O O Hf Hf Hf O O Hf O Hf O O Hf O O O O O O O Ga Ga Ga Ga O Te O Ga O O O O Ga Te O O O", "tags": "101101000001100010010001011001010111111110001101100101011110111010010001211112222122122111112211122211121112211212122121211121121212222212211222111111111111111111111", "positions_angstrom": [[2.442, 6.814, 10.177], [8.428, 9.501, 7.421], [1.21, 2.634, 9.629], [5.11, 7.428, 14.129], [6.46, 1.243, 5.944], [8.944, 4.904, 12.462], [7.334, 5.438, 5.661], [0.918, 10.482, 6.458], [5.293, 10.36, 8.189], [8.407, 6.592, 6.119], [3.147, 2.494, 6.027], [2.645, 7.738, 16.854], [6.454, 7.842, 10.99], [2.041, 4.934, 5.997], [6.105, 4.55, 7.911], [6.341, 0.931, 7.536], [5.146, 10.377, 9.778], [0.314, 2.493, 8.271], [7.405, 8.448, 8.116], [1.803, 10.126, 10.015], [0.814, 1.424, 7.181], [8.409, 8.034, 5.289], [5.873, 8.886, 7.727], [4.505, 5.082, 10.197], [0.693, 5.272, 6.865], [5.113, 10.331, 11.398], [5.488, 1.336, 11.904], [3.574, 0.929, 6.072], [9.287, 2.164, 8.664], [5.346, 2.751, 9.662], [3.861, 0.274, 7.548], [1.916, 1.466, 11.898], [2.281, 0.068, 5.56], [0.52, 9.508, 9.243], [3.551, 6.895, 13.898], [10.468, 5.22, 12.013], [3.582, 6.331, 12.39], [0.949, 6.624, 9.611], [9.046, 1.293, 10.012], [7.336, 5.024, 12.451], [2.078, 10.366, 11.605], [7.872, 6.982, 7.612], [10.147, 10.115, 5.51], [5.003, 0.852, 5.274], [6.2, 9.198, 11.904], [0.169, 8.021, 9.73], [0.218, 3.897, 7.53], [6.296, 2.355, 10.919], [0.954, 9.549, 12.408], [9.927, 5.966, 6.094], [1.153, 6.205, 8.093], [4.958, 7.55, 10.43], [7.592, 0.254, 5.284], [3.624, 9.955, 11.929], [3.555, 4.084, 8.038], [7.5, 1.397, 10.385], [0.584, 2.428, 17.267], [6.79, 3.736, 11.606], [0.871, 2.499, 11.23], [6.264, 4.364, 6.279], [3.86, 6.43, 10.8], [9.693, 10.351, 9.667], [0.04, 5.568, 10.424], [4.898, 4.13, 8.951], [9.854, 1.908, 11.286], [6.743, 2.852, 5.829], [3.355, 4.049, 6.412], [6.701, 4.805, 13.967], [0.94, 9.397, 7.662], [4.732, 4.597, 5.724], [8.635, 9.6, 5.811], [7.42, 8.282, 9.754], [4.613, 9.554, 21.91], [3.282, 7.805, 19.94], [3.115, 9.863, 18.064], [6.072, 4.174, 19.781], [9.703, 4.391, 17.698], [7.382, 0.808, 23.67], [2.084, 9.552, 21.704], [0.842, 2.554, 23.293], [7.381, 7.81, 23.682], [6.952, 6.5, 11.805], [7.381, 4.303, 23.676], [4.938, 4.308, 23.719], [4.606, 0.831, 18.593], [4.938, 7.802, 23.721], [4.617, 2.556, 21.905], [8.045, 7.85, 19.98], [7.341, 9.426, 15.244], [8.553, 4.311, 20.093], [5.904, 4.636, 16.457], [5.5, 6.31, 18.835], [6.086, 2.555, 23.299], [9.86, 9.554, 21.913], [4.772, 4.22, 18.282], [8.023, 10.318, 17.748], [7.264, 2.544, 19.604], [4.94, 0.807, 23.721], [7.333, 6.063, 21.721], [6.085, 9.554, 23.302], [3.382, 2.577, 18.118], [0.78, 7.654, 19.519], [9.836, 0.844, 18.207], [0.836, 6.055, 23.295], [1.992, 2.641, 19.564], [1.688, 9.448, 19.493], [8.646, 0.708, 20.038], [3.498, 7.805, 22.19], [6.081, 6.056, 23.302], [3.276, 4.287, 20.097], [0.796, 0.918, 19.633], [8.746, 7.806, 22.204], [5.863, 2.378, 18.028], [7.331, 9.556, 21.717], [7.346, 5.934, 19.585], [4.615, 6.057, 21.902], [10.194, 4.308, 23.723], [8.709, 2.566, 18.199], [2.135, 7.808, 23.668], [5.54, 9.362, 18.572], [9.862, 6.058, 21.909], [1.886, 6.01, 19.623], [7.255, 9.687, 19.601], [0.628, 9.791, 17.65], [3.501, 4.306, 22.187], [4.211, 10.028, 15.734], [3.312, 0.906, 20.106], [2.088, 2.557, 21.704], [1.56, 0.766, 15.251], [2.135, 4.302, 23.661], [4.344, 7.769, 18.129], [3.503, 0.805, 22.188], [8.749, 4.307, 22.202], [10.195, 0.806, 23.722], [9.864, 2.558, 21.909], [0.84, 9.552, 23.294], [3.166, 5.624, 17.963], [8.752, 0.806, 22.199], [2.135, 0.803, 23.658], [9.486, 0.842, 15.944], [2.281, 9.607, 16.163], [2.085, 6.061, 21.708], [10.192, 7.803, 23.726], [7.337, 2.561, 21.715], [7.925, 6.763, 14.996], [5.675, 7.54, 16.548], [0.548, 5.47, 16.676], [8.391, 5.843, 17.892], [2.21, 5.991, 16.365], [5.508, 8.893, 15.273], [0.783, 8.094, 13.424], [7.629, 0.617, 16.062], [6.686, 1.853, 15.252], [8.74, 8.062, 16.015], [2.489, 8.122, 14.236], [6.128, 6.137, 15.339], [6.061, 0.853, 20.003], [0.569, 6.404, 12.899], [8.972, 3.716, 15.863], [10.228, 8.484, 14.93], [7.166, 3.568, 15.48], [0.265, 2.155, 15.383], [0.873, 3.854, 12.12], [0.769, 4.321, 19.253], [3.273, 5.675, 14.926]]}, "structure_after_r2SCAN": {"cell_angstrom": [10.5, 10.5, 29.0], "elements": "O O O O Si O O Si Si Si O O Si O O O O Si Si O O O O O Si Si O Si O O O O O Si Si Si O Si Si Si Si O O O O O O Si O O O O O O O O O O Si Si Si O O Si O O Si O O O Si O O O O O Hf O O Hf O O O O Hf O O O O O O O Hf O Hf O Hf O O Hf O O Hf Hf Hf Hf O Hf Hf O O Hf O O Hf O O O O O O Hf Hf O Hf O O O O O Hf Hf Hf O O Hf O Hf O O Hf O O O O O O O Ga Ga Ga Ga O Te O Ga O O O O Ga Te O O O", "tags": "101101000001100010010001011001010111111110001101100101011110111010010001211112222122122111112211122211121112211212122121211121121212222212211222111111111111111111111", "positions_angstrom": [[2.562, 6.913, 10.131], [8.428, 9.501, 7.421], [1.233, 2.583, 9.619], [5.572, 7.457, 13.949], [6.46, 1.243, 5.944], [9.122, 4.876, 12.334], [7.334, 5.438, 5.661], [0.918, 10.482, 6.458], [5.293, 10.36, 8.189], [8.407, 6.592, 6.119], [3.147, 2.494, 6.027], [3.403, 7.826, 16.793], [6.575, 7.86, 10.975], [2.041, 4.934, 5.997], [6.105, 4.55, 7.911], [6.341, 0.931, 7.536], [5.188, 10.387, 9.778], [0.314, 2.493, 8.271], [7.405, 8.448, 8.116], [1.867, 10.069, 10.014], [0.814, 1.424, 7.181], [8.409, 8.034, 5.289], [5.873, 8.886, 7.727], [4.548, 5.106, 10.173], [0.693, 5.272, 6.865], [5.199, 10.343, 11.395], [5.554, 1.353, 11.902], [3.574, 0.929, 6.072], [9.287, 2.164, 8.664], [5.344, 2.752, 9.668], [3.861, 0.274, 7.548], [1.928, 1.37, 11.903], [2.281, 0.068, 5.56], [0.56, 9.491, 9.25], [4.01, 6.933, 13.828], [10.674, 5.169, 12.025], [3.789, 6.385, 12.338], [1.057, 6.648, 9.61], [9.073, 1.28, 10.007], [7.525, 5.01, 12.334], [2.167, 10.28, 11.602], [7.872, 6.982, 7.612], [10.147, 10.115, 5.51], [5.003, 0.852, 5.274], [6.303, 9.216, 11.894], [0.213, 8.004, 9.743], [0.218, 3.897, 7.53], [6.346, 2.36, 10.887], [1.138, 9.392, 12.44], [9.927, 5.966, 6.094], [1.153, 6.205, 8.093], [5.098, 7.575, 10.369], [7.592, 0.254, 5.284], [3.726, 9.931, 11.921], [3.555, 4.084, 8.038], [7.522, 1.367, 10.359], [1.346, 2.527, 17.077], [6.909, 3.75, 11.5], [0.917, 2.424, 11.219], [6.264, 4.364, 6.279], [3.975, 6.491, 10.741], [9.75, 10.352, 9.672], [0.273, 5.536, 10.451], [4.898, 4.13, 8.951], [9.878, 1.896, 11.284], [6.743, 2.852, 5.829], [3.355, 4.049, 6.412], [7.017, 4.772, 13.88], [0.94, 9.397, 7.662], [4.732, 4.597, 5.724], [8.635, 9.6, 5.811], [7.515, 8.337, 9.742], [5.466, 9.643, 21.788], [4.115, 7.92, 19.827], [3.953, 9.974, 17.882], [6.905, 4.281, 19.692], [10.43, 4.464, 17.589], [8.235, 0.897, 23.548], [2.937, 9.641, 21.582], [1.695, 2.644, 23.17], [8.235, 7.899, 23.56], [7.11, 6.495, 11.724], [8.234, 4.392, 23.554], [5.792, 4.397, 23.596], [5.427, 0.915, 18.493], [5.791, 7.891, 23.599], [5.47, 2.646, 21.783], [8.882, 7.942, 19.862], [7.967, 9.454, 15.099], [9.393, 4.42, 19.938], [6.551, 4.702, 16.405], [6.319, 6.436, 18.724], [6.94, 2.644, 23.177], [10.713, 9.643, 21.791], [5.548, 4.312, 18.236], [8.827, 10.391, 17.598], [8.074, 2.634, 19.493], [5.793, 0.896, 23.599], [8.186, 6.152, 21.599], [6.938, 9.643, 23.18], [4.181, 2.655, 18.037], [1.623, 7.782, 19.436], [10.635, 0.907, 18.054], [1.69, 6.144, 23.173], [2.788, 2.741, 19.465], [2.55, 9.578, 19.364], [9.48, 0.766, 19.904], [4.352, 7.894, 22.068], [6.934, 6.145, 23.18], [4.109, 4.383, 19.988], [1.61, 1.036, 19.484], [9.599, 7.895, 22.081], [6.672, 2.48, 17.952], [8.184, 9.645, 21.595], [8.146, 6.04, 19.476], [5.469, 6.146, 21.78], [11.047, 4.398, 23.601], [9.521, 2.627, 18.102], [2.988, 7.897, 23.546], [6.376, 9.45, 18.418], [10.715, 6.147, 21.787], [2.678, 6.114, 19.523], [8.082, 9.771, 19.472], [1.446, 9.878, 17.547], [4.355, 4.395, 22.065], [4.842, 10.055, 15.401], [4.12, 0.933, 19.988], [2.942, 2.646, 21.582], [2.278, 0.828, 15.084], [2.988, 4.391, 23.539], [5.139, 7.873, 18.01], [4.357, 0.894, 22.065], [9.603, 4.396, 22.08], [11.048, 0.895, 23.599], [10.717, 2.648, 21.787], [1.693, 9.641, 23.172], [3.967, 5.731, 17.886], [9.605, 0.895, 22.077], [2.988, 0.892, 23.536], [10.238, 0.939, 15.777], [2.994, 9.66, 16.014], [2.939, 6.15, 21.586], [11.046, 7.892, 23.604], [8.19, 2.65, 21.593], [8.393, 6.746, 14.819], [6.324, 7.612, 16.337], [1.29, 5.549, 16.644], [9.124, 5.941, 17.742], [2.939, 6.082, 16.345], [6.148, 8.932, 15.0], [1.124, 7.956, 13.499], [8.394, 0.629, 15.873], [7.408, 1.9, 15.165], [9.139, 7.95, 15.989], [2.889, 8.084, 14.233], [6.589, 6.13, 15.171], [6.887, 0.925, 19.898], [0.812, 6.282, 12.967], [9.597, 3.873, 15.785], [10.701, 8.369, 15.05], [7.806, 3.632, 15.436], [1.032, 2.216, 15.221], [1.009, 3.762, 12.125], [1.592, 4.4, 19.161], [3.927, 5.701, 14.875]]}, "run_times": ["melt and quench of 2 cells with the learned potential PET-MAD, 64 runs (165 atoms): 2,039 to 6,008 s each on 4 vCPUs (AMD EPYC, Intel Xeon).", "r²SCAN relaxation, 128 runs (165 atoms): 120 to 684 s each on 16 vCPUs (AMD EPYC, Intel Xeon).", "HSE06 single point, 4 runs (165 atoms): 611 to 783 s each on 16 vCPUs (AMD EPYC)."]}